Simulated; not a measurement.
{"formula": "SiO2", "space_group": "Cc", "property": "Raman spectrum", "method": {"name": "harmonic modes at Γ, from force constants, Born charges and Raman tensors by perturbation theory in r²SCAN, with Placzek's formula for a powder's areas at 532 nm and 300 K, off resonance", "program": "The DFT code, with our own scripts for the modes, their symmetries and their areas", "known_error": "In our tests on 40 insulators, half of 110 measured Raman lines were met within 1.4%, and nine in ten within 7%; the line of largest area was the one that is measured strongest in 8 of 10 crystals (whose spectra we took from memory), and no efficiency was set against a measured one."}, "notes": ["Strongest means of largest area. Widths aren't calculated, and a narrow line may stand taller.", "Only a few kinds of bond are examined in naming a mode's motion, so it may also stretch others.", "Stability away from Γ wasn't calculated.", "The remaining notes are on the crystal's structure and ground state.", "The gap in r²SCAN is typically 20 to 30% too narrow, by our tests."], "caution": "Some of these results are doubtful; see the notes after them.", "structure": {"cell": {"a": 5.053, "b": 8.613, "c": 8.282, "beta": 91.94}, "sites": [["Si", "4a", 0, 0.1262, 0], ["Si", "4a", 0.0026, 0.2096, 0.6257], ["O", "4a", 0.2995, 0.1562, 0.0661], ["O", "4a", 0.301, 0.2705, 0.6041], ["O", "4a", 0.4402, 0.4433, 0.0183], ["O", "4a", 0.4624, 0.328, 0.313]], "relaxed_in": "r²SCAN", "starting_structure": "a calculated one from the Materials Project"}, "values": {"lines_allowed_by_symmetry": 33, "strongest_line_cm-1": 236, "strongest_line_percent_of_area": 29, "strongest_line_efficiency_1e-9_per_cm_per_sr": 16, "total_efficiency_1e-9_per_cm_per_sr": 56, "lines": [{"frequency_cm-1": 44, "symmetry": "A″", "area_percent_of_strongest": null, "kinetic_energy_and_motion": "O 75%, Si 25%"}, {"frequency_cm-1": 66, "symmetry": "A′", "area_percent_of_strongest": 28, "kinetic_energy_and_motion": "O 72%, Si 28%"}, {"frequency_cm-1": 77, "symmetry": "A″", "area_percent_of_strongest": 4, "kinetic_energy_and_motion": "O 86%"}, {"frequency_cm-1": 118, "symmetry": "A′", "area_percent_of_strongest": 25, "kinetic_energy_and_motion": "O 96%"}, {"frequency_cm-1": 218, "symmetry": "A″", "area_percent_of_strongest": "<1", "kinetic_energy_and_motion": "O 88%"}, {"frequency_cm-1": 236, "symmetry": "A′", "area_percent_of_strongest": 100, "kinetic_energy_and_motion": "O 83%, Si 17%"}, {"frequency_cm-1": 277, "symmetry": "A″", "area_percent_of_strongest": 2, "kinetic_energy_and_motion": "O 88%"}, {"frequency_cm-1": 295, "symmetry": "A′", "area_percent_of_strongest": 38, "kinetic_energy_and_motion": "O 95%"}, {"frequency_cm-1": 317, "symmetry": "A″", "area_percent_of_strongest": 2, "kinetic_energy_and_motion": "O 87%"}, {"frequency_cm-1": 350, "symmetry": "A″", "area_percent_of_strongest": "<1", "kinetic_energy_and_motion": "O 86%"}, {"frequency_cm-1": 359, "symmetry": "A′", "area_percent_of_strongest": 94, "kinetic_energy_and_motion": "O 97%"}, {"frequency_cm-1": 395, "symmetry": "A′", "area_percent_of_strongest": 34, "kinetic_energy_and_motion": "O 89%"}, {"frequency_cm-1": 406, "symmetry": "A″", "area_percent_of_strongest": "<1", "kinetic_energy_and_motion": "O 82%, Si 18%"}, {"frequency_cm-1": 441, "symmetry": "A′", "area_percent_of_strongest": 1, "kinetic_energy_and_motion": "O 71%, Si 29%"}, {"frequency_cm-1": 442, "symmetry": "A″", "area_percent_of_strongest": 1, "kinetic_energy_and_motion": "O 67%, Si 33%"}, {"frequency_cm-1": 457, "symmetry": "A′", "area_percent_of_strongest": 2, "kinetic_energy_and_motion": "O 64%, Si 36%"}, {"frequency_cm-1": 459, "symmetry": "A″", "area_percent_of_strongest": "<1", "kinetic_energy_and_motion": "O 61%, Si 39%"}, {"frequency_cm-1": 470, "symmetry": "A′", "area_percent_of_strongest": "<1", "kinetic_energy_and_motion": "O 63%, Si 37%"}, {"frequency_cm-1": 499, "symmetry": "A″", "area_percent_of_strongest": "<1", "kinetic_energy_and_motion": "O 54%, Si 46%"}, {"frequency_cm-1": 704, "symmetry": "A″", "area_percent_of_strongest": "<1", "kinetic_energy_and_motion": "Si 76%, O 24%"}, {"frequency_cm-1": 760, "symmetry": "A′", "area_percent_of_strongest": 2, "kinetic_energy_and_motion": "Si 95%"}, {"frequency_cm-1": 781, "symmetry": "A″", "area_percent_of_strongest": 1, "kinetic_energy_and_motion": "Si 85%"}, {"frequency_cm-1": 782, "symmetry": "A′", "area_percent_of_strongest": 2, "kinetic_energy_and_motion": "Si 86%; stretches Si–O"}, {"frequency_cm-1": 784, "symmetry": "A′", "area_percent_of_strongest": 2, "kinetic_energy_and_motion": "Si 86%; stretches Si–O"}, {"frequency_cm-1": 803, "symmetry": "A″", "area_percent_of_strongest": 2, "kinetic_energy_and_motion": "Si 80%, O 20%; stretches Si–O"}, {"frequency_cm-1": 1080, "symmetry": "A′", "area_percent_of_strongest": "<1", "kinetic_energy_and_motion": "O 77%, Si 23%; stretches Si–O"}, {"frequency_cm-1": 1081, "symmetry": "A″", "area_percent_of_strongest": 1, "kinetic_energy_and_motion": "O 77%, Si 23%; stretches Si–O"}, {"frequency_cm-1": 1091, "symmetry": "A′", "area_percent_of_strongest": "<1", "kinetic_energy_and_motion": "O 77%, Si 23%; stretches Si–O"}, {"frequency_cm-1": 1091, "symmetry": "A″", "area_percent_of_strongest": "<1", "kinetic_energy_and_motion": "O 77%, Si 23%; stretches Si–O"}, {"frequency_cm-1": 1105, "symmetry": "A′", "area_percent_of_strongest": "<1", "kinetic_energy_and_motion": "O 82%, Si 18%; stretches Si–O"}, {"frequency_cm-1": 1163, "symmetry": "A′", "area_percent_of_strongest": "<1", "kinetic_energy_and_motion": "O 95%; stretches Si–O"}, {"frequency_cm-1": 1184, "symmetry": "A″", "area_percent_of_strongest": 1, "kinetic_energy_and_motion": "O 83%, Si 17%; stretches Si–O"}, {"frequency_cm-1": 1251, "symmetry": "A″", "area_percent_of_strongest": "<1", "kinetic_energy_and_motion": "O 78%, Si 22%; stretches Si–O"}], "optical_modes_by_where_symmetry_allows_them": {"Raman and infrared": "16A′ + 17A″"}, "mean_electronic_permittivity": 2.14}, "measured": ["Measured on SiO2 (phase not stated): electronic permittivity 2.3 (from n squared).", "Measured on SiO2 (phase not stated): electronic permittivity 2.37.", "Measured on SiO2 (amorphous): electronic permittivity 2.25."], "ground_state": {"method": "r²SCAN", "program": "dft", "energy_above_hull_meV_per_atom": 8, "magnetic_order": "none"}, "notes_on_the_results": {"notes": ["Its lines under 50 cm⁻¹ aren't counted among the strongest, in the shares or in the efficiencies. They lie close to the laser's own line, and their areas go nearly as the inverse square of an unsure frequency. As calculated, and in percent of the strongest line above 50 cm⁻¹, the area is 27 at 44 cm⁻¹.", "The line at 359 cm⁻¹ is 94% as strong as the strongest, so a small error could make them change places.", "Polar modes are given at their transverse frequencies, with only the Raman area that is scattered within about 15 cm⁻¹ of those. Their longitudinal and oblique waves scatter at other frequencies, up to 1277 cm⁻¹, and are left out of the lines, the total and the shares.", "The remaining notes are on the crystal's structure and ground state.", "The crystal lies 8 meV per atom above another structure of this formula, a measured one (COD 9005017) in space group P3_221."]}, "run_times": {"this_property": ["r²SCAN DFPT Γ-point phonons, permittivity and Born charges with their ground state (12 atoms, 48 k-points, further k-points of its own for the field's response): 19 s on 16 vCPUs (AMD EPYC).", "r²SCAN DFPT Raman tensors and χ⁽²⁾ with their ground state (12 atoms, 32 k-points, 75-point k-mesh for the density and further k-points of its own for the field's response): 29 s on 16 vCPUs (AMD EPYC).", "Together these used 13 vCPU-minutes."]}}